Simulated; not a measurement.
{"material": "amorphous Si₆₅Al₂₁Zr₁₄ oxynitride with 51% N", "nominal_atomic_percent": {"Al": 8.37, "N": 30.68, "O": 29.48, "Si": 25.9, "Zr": 5.58}, "how_its_cells_were_made": "The learned potential PET-MAD-S 1.6 cooled 6 melts of about 98 atoms (starting temperature 3700 to 4300 K) at 82 to 95 K/ps, with its pressure corrected to DFT's, to 45% of their starting temperature, and then to 300 K in a few ps. VASP, in r²SCAN+rVV10 without spin, then relaxed each glass's atoms and volume at 0 K. Springs kept the hot anions from pairing. So fast a quench leaves more disorder than a real glass has, and the composition may really crystallise or unmix.", "cell": "Number 6 of 6. One cell's values scatter about the glass's.", "atoms_in_the_cell": {"Al": 8, "N": 30, "O": 29, "Si": 26, "Zr": 5}, "structure": {"method": "A learned potential's quench, last relaxed in r²SCAN+rVV10 by our DFT code.", "cubic_cell_side_angstrom": 10.432, "positions_angstrom": {"Al": [[2.25, 9.26, 7.07], [2.16, 1.71, 1.09], [0.51, 3.82, 10.04], [5.11, 6.09, 4.63], [4.78, 2.71, 0.49], [6.05, 8.96, 5.35], [3.72, 2.61, 3.54], [6.13, 2.49, 4.41]], "N": [[6.27, 1.54, 2.66], [10.04, 0.14, 0.34], [4.95, 1.05, 10.0], [8.71, 1.27, 7.34], [1.18, 3.46, 1.44], [0.76, 5.82, 3.42], [3.98, 4.38, 7.38], [8.88, 0.77, 2.9], [10.04, 2.42, 9.27], [4.52, 1.76, 4.93], [2.21, 0.74, 9.99], [10.32, 6.46, 8.43], [9.0, 8.84, 8.06], [0.89, 8.09, 6.46], [9.38, 9.63, 5.32], [2.14, 3.2, 4.14], [2.76, 6.41, 9.26], [6.96, 9.55, 3.93], [0.67, 10.4, 7.87], [3.12, 9.89, 5.58], [9.11, 6.52, 5.73], [5.82, 6.17, 2.88], [8.82, 6.43, 2.61], [6.24, 5.6, 6.07], [7.51, 3.67, 3.35], [1.18, 1.05, 2.5], [3.48, 9.24, 8.5], [1.38, 8.41, 9.97], [6.07, 3.9, 0.98], [0.39, 5.74, 0.49]], "O": [[4.75, 7.91, 4.85], [3.39, 5.69, 4.78], [8.78, 7.51, 0.03], [6.34, 9.67, 1.31], [8.57, 2.46, 1.03], [5.04, 3.85, 3.63], [6.32, 9.2, 9.25], [4.41, 9.74, 3.09], [4.03, 8.15, 0.6], [8.33, 5.01, 0.13], [7.62, 0.79, 9.77], [7.74, 6.45, 8.16], [6.1, 6.35, 10.3], [7.03, 8.16, 6.47], [2.83, 5.74, 2.11], [6.39, 2.97, 6.48], [3.78, 3.83, 10.05], [6.43, 4.25, 8.68], [1.04, 5.3, 6.18], [3.69, 2.2, 1.81], [5.67, 10.31, 6.47], [1.65, 4.16, 8.74], [3.65, 1.24, 7.56], [2.43, 7.92, 3.68], [7.62, 1.49, 5.05], [8.81, 3.76, 6.05], [0.87, 2.4, 6.72], [10.38, 9.0, 2.52], [9.99, 3.09, 3.64]], "Si": [[7.55, 6.6, 6.55], [3.12, 8.07, 9.69], [0.97, 2.63, 3.09], [10.37, 1.63, 7.76], [10.1, 9.29, 6.81], [6.15, 4.51, 2.57], [7.99, 2.44, 6.39], [3.18, 4.73, 8.88], [9.12, 6.19, 0.97], [9.07, 1.47, 10.28], [6.73, 4.84, 10.17], [1.31, 5.14, 1.86], [6.23, 0.02, 10.27], [5.95, 10.34, 2.82], [2.41, 6.27, 3.64], [0.17, 6.54, 6.72], [10.25, 0.12, 2.08], [5.69, 4.36, 7.2], [4.22, 0.68, 6.12], [8.91, 7.35, 8.84], [7.88, 2.15, 2.47], [1.08, 6.74, 9.61], [3.55, 8.95, 4.26], [8.34, 0.07, 4.35], [3.62, 0.47, 9.04], [0.91, 10.06, 9.7]], "Zr": [[9.13, 4.71, 4.28], [9.95, 7.66, 3.83], [7.4, 10.0, 7.77], [2.24, 3.74, 6.15], [5.73, 7.51, 1.32]]}}, "density": {"method": "The volume that VASP's r²SCAN+rVV10 gave after the learned potential's quench.", "known_error": "It was 4% from the measured density (root mean square) in 45 oxide glasses and dense films.", "g_per_cm3": 3.34}, "thermal_conductivity": {"method": "Calculated by the harmonic theory of Allen and Feldman, in r²SCAN+rVV10 without spin, by our plane-wave PAW DFT code. That relaxed the cell's atoms again at its volume, to 0.003 eV/Å, and found its force constants by perturbation theory, at 500 eV and Γ. They were interpolated to 4×4×4 wavevectors, with the long-ranged forces of the Born charges. A mode's diffusivity sums its couplings to the others by the heat flux, and we gave that sum's delta function a Gaussian's standard deviation of 1.6 meV, which is four spacings of the lower half of the modes. The modes have Bose–Einstein statistics, and the structure is frozen at every temperature. Anharmonicity, the long free paths of sound waves, any electrons' heat and a film's interfaces are left out.", "known_error": "It usually reads low, and it failed its check on films. For about 55 bulk oxide glasses at room temperature, it gave a median 0.8 of the measured value, and 0.65 to 1.1 for eight in ten. About a quarter of those were measured as diffusivities, which we multiplied by our own heat capacities. For 19 oxide and nitride films the median was 0.8 too, but that range was 0.5 to 1.6, and it predicted the changes between one laboratory's films no better than assuming none. In–Zn and In–Ga–Zn oxides read 0.45 to 0.75, and no oxide of Hf or Zr could be checked. Other temperatures are nearly unchecked, and the cold values can be much lower still, as Si₃N₄'s was at 100 K.", "at_300_k_w_per_m_k": 1.05, "along_x_y_and_z_at_300_k_w_per_m_k": [1.08, 0.976, 1.08], "by_temperature_w_per_m_k": {"100 K": 0.417, "150 K": 0.646, "200 K": 0.819, "250 K": 0.949, "300 K": 1.05, "400 K": 1.18, "500 K": 1.26, "600 K": 1.31}}, "dielectric_response": {"method": "Perturbation theory in r²SCAN+rVV10 by our DFT code, on a shifted 2×2×2 mesh, with the ions' part from the harmonic modes at Γ. One soft mode can dominate that part in a cell.", "known_error": "These weren't themselves checked against measurements. In 356 oxide cells both constants were a median 2% above those of a method in VASP, whose static constant erred by about 25% against measured oxides. That one was 1.6 to 1.8 times too high for five of nine films with much La or Zr, and only 0.4 to 0.6 of the four highest measured constants, those of Nb₂O₅, SrTa₂O₆, LaLuO₃ and a bismuth borate.", "electronic_dielectric_constant": 3.73, "static_dielectric_constant": 9.29, "mean_born_charges_e": {"Al": 2.84, "N": -2.42, "O": -2.05, "Si": 3.32, "Zr": 4.63}}, "run_times": ["r²SCAN+rVV10 relaxation, perturbation theory with a field and Allen–Feldman sums in our DFT code (98 atoms): 335 s on 16 vCPUs (AMD EPYC)."]}